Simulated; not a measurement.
{"formula": "Sr2InAlSe5", "space_group": "Cmc2_1", "property": "refractive index and optical absorption", "method": {"name": "r²SCAN+rVV10 by independent particles, moved to HSE06's gap, without excitons, local fields, phonons or spin–orbit coupling", "program": "dft", "known_error": "In our tests on 54 crystals with direct gaps over 1.2 eV, it missed the refractive index measured below the gap by 3% on average, while Abbe numbers were about a quarter too high, and absorption near the edge was often only half the measured."}, "notes": ["The onsets share the error of HSE06's gap. In our tests on 150 semiconductors to which it gave 1 to 4 eV, HSE06 missed the measured gap by 0.3 eV on average, and was up to about 1 eV too narrow in ionic ones.", "The remaining notes are on the crystal's structure and ground state.", "The gap in r²SCAN+rVV10 is typically 20 to 30% too narrow, by our tests."], "caution": "Some of these results are doubtful; see the notes after them.", "structure": {"cell": {"a": 4.02, "b": 18.739, "c": 12.497}, "sites": [["Sr", "4a", 0, 0.1129, 0], ["Sr", "4a", 0, 0.121, 0.3714], ["In", "4a", 0, 0.2202, 0.6518], ["Al", "4a", 0, 0.437, 0.2374], ["Se", "4a", 0, 0.0467, 0.6304], ["Se", "4a", 0, 0.2837, 1.005], ["Se", "4a", 0, 0.3147, 0.3003], ["Se", "4a", 0, 0.3581, 0.6825], ["Se", "4a", 0, 0.4971, 0.4015]], "relaxed_in": "r²SCAN+rVV10", "starting_structure": "a calculated one from the Alexandria database"}, "values": {"refractive_index_at_long_wavelengths": 2.5, "electronic_permittivity": 6.24, "refractive_index_at_589_nm": 2.73, "refractive_index_at_589_nm_by_polarisation": {"along a": 2.74, "along b": 2.69, "along c": 2.76}, "birefringence_at_long_wavelengths": 0.052, "birefringence_at_589_nm": 0.07, "abbe_number": null, "onset_of_direct_absorption_at_1_per_μm_eV": 2.3, "onset_above_band_gap_eV": 0.12, "onset_of_direct_absorption_at_10_per_μm_eV": 2.95, "direct_absorption_at_589_nm_per_μm": 0, "efficiency_of_an_ideal_solar_cell_0.5_μm_thick_by_direct_absorption_percent": 16.0}, "ground_state": {"method": "r²SCAN+rVV10", "program": "dft", "energy_above_hull_meV_per_atom": 21, "magnetic_order": "none"}, "notes_on_the_results": {"notes": ["Every transition is moved up by 0.40 eV, which makes the least direct gap 2.18 eV, as in HSE06. That is also its band gap.", "The transition across r²SCAN+rVV10's least direct gap, at Γ, is allowed: its Kane energy 2|p|²/m is 1.64 eV, as a mean over polarisations (1.7 along a, 0.00 along b and 3.2 along c). That is summed over the 2 transitions within about 0.03 eV of the lowest. Another strong transition lies only 0.14 eV higher, and isn't counted.", "Some polarisation reaches 1 per μm at 2.22 eV, and at 2.34 eV all of them do, a spread of 0.11 eV. By axis, it is first reached at 2.30 eV along a, 2.34 eV along b and 2.22 eV along c.", "Up to 9 eV, the mean ε₂, smoothed by 0.1 eV, has peaks of 3.7 at 4.0 eV and 11 at 6.2 eV.", "The mean index rises by 0.2317 from 656 to 486 nm, for an Abbe number of 7.5, which doesn't count, since the crystal absorbs at or near those wavelengths.", "Sunlight (AM1.5G) offers 11.0 mA/cm² above the band gap of 2.18 eV, of which a film 500 nm thick on a mirror, with no reflection at its front, absorbs 9.3. With only the radiative loss of a perfect absorber with that gap, a film's efficiency would be 16.0%.", "Spin–orbit coupling, which is left out, narrows the band gap by 0.10 eV, and may move the onsets by as much. The absorption at 589 nm could then be much stronger."]}, "run_times": {"this_property": ["HSE06 single point with band energies (18 atoms, 20 k-points, bands at 6 k-points): 42 s on 16 vCPUs (AMD EPYC).", "r²SCAN+rVV10 single point with independent-particle optics (18 atoms, 40 k-points, 20-point k-mesh for the optics, 221 bands, k·p interpolation between the k-points): 2.4 min on 4 vCPUs (AMD EPYC).", "r²SCAN+rVV10 single point with independent-particle optics (18 atoms, 40 k-points, 1 k-point for the optics, 52 empty bands): 79 s on 4 vCPUs (AMD EPYC).", "Together these used 26 vCPU-minutes."]}}